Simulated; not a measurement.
{"formula": "Li5TaO5", "space_group": "C2/m", "property": "electronic permittivity and Born charges", "method": {"name": "HSE06 perturbation theory, with the ions held, on the structure from r²SCAN", "program": "dft", "known_error": "In our tests of HSE06 on 19 crystals without moments, the electronic permittivity was typically 2% from the measured one, and at worst 35% too low."}, "notes": ["The indices and the reflectance, at normal incidence, hold well below the gap and above the vibrations, and the polarisability is by Clausius and Mossotti's relation. A single permittivity is a mean over directions, and the single index and the reflectance follow from the mean electronic permittivity. The principal indices are listed lowest first, and the birefringence is their spread.", "Tensors have x along a and y in the plane of a and b, and a Born tensor is that of the atom at its site's listed position, with a row for each direction of the field. An element's sites are numbered in the structure's order.", "The structure's stability wasn't tested in HSE06.", "The values leave out spin–orbit coupling.", "The remaining notes are on the crystal's structure and ground state.", "In a wide-gap oxide of Ti, V, Nb, Ta, Mo or W, the gap in r²SCAN is typically 0 to 15% below the measured edge of absorption, by our tests."], "caution": "The crystal's structure or ground state is in some doubt; see the notes after the results.", "values": {"electronic_permittivity": 3.24, "refractive_index": 1.8, "principal_refractive_indices": [1.77, 1.801, 1.832], "birefringence": 0.062, "reflectance_below_the_gap": 0.082, "electronic_polarisability_Å3_per_formula_unit": 10.9, "electronic_permittivity_tensor": [[3.23, 0, 0.04], [0, 3.36, 0], [0.04, 0, 3.15]], "born_charges_e": [{"site": "Li1", "mean": 1.0, "tensor": [[0.91, 0, -0.22], [0, 0.67, 0], [-0.17, 0, 1.44]]}, {"site": "Li2", "mean": 1.1, "tensor": [[1.05, 0, 0.07], [0, 1.03, 0], [0.1, 0, 1.23]]}, {"site": "Li3", "mean": 0.97, "tensor": [[1.2, 0, 0.03], [0, 1.04, 0], [-0.03, 0, 0.68]]}, {"site": "Ta", "mean": 6.2, "tensor": [[5.87, 0, 0.18], [0, 7.27, 0], [0.2, 0, 5.46]]}, {"site": "O1", "mean": -2.66, "tensor": [[-1.47, 0, -0.09], [0, -5.43, 0], [-0.07, 0, -1.09]]}, {"site": "O2", "mean": -2.12, "tensor": [[-2.9, 0, 0.67], [0, -1.65, 0], [0.61, 0, -1.81]]}, {"site": "O3", "mean": -2.23, "tensor": [[-2.01, 0, -0.71], [0, -1.67, 0], [-0.66, 0, -3.0]]}]}, "structure": {"cell": {"a": 9.709, "b": 3.993, "c": 5.794, "beta": 108.63}, "sites": [["Li", "2a", 0, 0, 0], ["Li", "4i", 0.2857, 0, 0.1534], ["Li", "4i", 0.308, 0, 0.6393], ["Ta", "2c", 0, 0, 0.5], ["O", "2d", 0, 0.5, 0.5], ["O", "4i", 0.1459, 0, 0.3265], ["O", "4i", 0.1568, 0, 0.8177]], "relaxed_in": "r²SCAN", "starting_structure": "a calculated one from the Materials Project"}, "ground_state": {"method": "r²SCAN", "program": "dft", "energy_above_hull_meV_per_atom": 4, "magnetic_order": "none"}, "notes_on_the_results": {"notes": ["The remaining notes are on the crystal's structure and ground state.", "Learned potentials relaxed some other structures of this formula and put them higher, and DFT didn't calculate them, so one may still be lower."]}, "run_times": {"this_property": ["HSE06 single point (11 atoms, 30 k-points): 9 s on 16 vCPUs (AMD EPYC).", "HSE06 DFPT permittivity and Born charges with their ground state (11 atoms, 30 k-points): 88 s on 16 vCPUs (AMD EPYC).", "HSE06 DFPT permittivity and Born charges with their ground state (11 atoms, 100 k-points, 120-point k-mesh for the field's response in a reduced basis, 3×3×3 k-mesh for the exact exchange in that response): 8.1 min on 32 vCPUs (AMD EPYC).", "Together these used 4.7 vCPU-hours."]}}